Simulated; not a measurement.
{"formula": "ZnSn(SO4)3", "space_group": "R3c", "property": "spin–orbit splittings at the band edges", "method": {"name": "r²SCAN with spin–orbit coupling", "program": "dft", "known_error": "In our tests on 11 semiconductors with no atom heavier than tellurium, r²SCAN's split-off energies were typically 5% under the measured ones (in Carrier and Wei, arXiv:cond-mat/0403409), while its gaps are usually too narrow, and its spin splittings have had only one test against measurement (Sakano et al., arXiv:1205.3005)."}, "notes": ["The bands, and so the gap, were made self-consistent with spin–orbit coupling, with no atom moved.", "The remaining notes are on the crystal's structure and ground state.", "The gap in r²SCAN is typically 20 to 30% too narrow, by our tests."], "values": {"r²SCAN_gap_without_the_coupling_eV": 3.42, "r²SCAN_gap_with_the_coupling_eV": 3.43, "valence_top_at": "Γ", "conduction_bottom_at": "Γ", "valence_spin_splitting_meV": 0, "valence_spin_splitting_coefficient_α_eV_Å": "under 0.05", "conduction_spin_splitting_meV": 0, "conduction_spin_splitting_coefficient_α_eV_Å": "under 0.05"}, "structure": {"cell": {"a": 8.651, "c": 21.581}, "sites": [["Zn", "6a", 0, 0, -0.0067], ["Sn", "6a", 0, 0, 0.21], ["S", "18b", -0.0027, 0.2907, 0.1023], ["O", "18b", 0.0138, 0.1872, 0.7705], ["O", "18b", -0.0103, 0.1891, 0.0482], ["O", "18b", 0.1477, 0.4526, 0.8277], ["O", "18b", 0.161, 0.4606, 0.1048]], "relaxed_in": "r²SCAN", "starting_structure": "a calculated one from the Materials Project"}, "ground_state": {"method": "r²SCAN", "program": "dft", "energy_above_hull_meV_per_atom": 0, "magnetic_order": "none"}, "notes_on_the_results": {"notes": ["Without the coupling, neither edge is a threefold level that lies clear of the other bands, so no split-off energy is given.", "Spins at the valence edge: the band's two branches lie within 1 meV of each other. Near Γ they have no splitting that is linear in k, or one with a coefficient under 0.05 eV Å.", "Spins at the conduction edge: the band's two branches lie within 1 meV of each other. Near Γ they have no splitting that is linear in k, or one with a coefficient under 0.05 eV Å. The fit gives about 0.006, which is too small to be resolved here."]}, "run_times": {"this_property": ["r²SCAN+SOC single point with band energies (34 atoms, 3×3×3 k-mesh, with a search for the band edges over many further k-points): 1.9 min on 16 vCPUs (AMD EPYC)."]}}